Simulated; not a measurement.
{"formula": "Au5Zn", "space_group": "Cmmm", "property": "electric field gradients and quadrupole couplings", "method": {"name": "r²SCAN", "program": "dft", "known_error": "These runs use's own PAW data, which differ from the ground state's."}, "notes": ["The gradients are for atoms at rest. Vzz is the tensor's principal value of largest size. A coupling is the size of eQVzz/h, for the isotope's tabulated quadrupole moment Q (Stone, IAEA, INDC(NDS)-0833, 2021). A site's number counts its element's sites in the structure's order.", "Spin–orbit coupling is left out, which can move the gradients at and beside Au. In our tests it moved some heavy elements' by next to nothing, and Bi's in Bi₂Se₃ by over half."], "caution": "Some of these results are doubtful; see the notes after them.", "values": {"sites": {"Au1": {"Vzz_1e21_V_per_m2": -10.8, "asymmetry": 0.28, "Vzz_axis": "along b", "isotope": "197Au", "quadrupole_coupling_size_MHz": 143, "highest_NQR_line_MHz": 72.5}, "Au2": {"Vzz_1e21_V_per_m2": -5.12, "asymmetry": 0.33, "Vzz_axis": "along a", "isotope": "197Au", "quadrupole_coupling_size_MHz": 67.7, "highest_NQR_line_MHz": 34.4}, "Au3": {"Vzz_1e21_V_per_m2": -8.21, "asymmetry": 0.08, "Vzz_axis": "along c", "isotope": "197Au", "quadrupole_coupling_size_MHz": 109, "highest_NQR_line_MHz": 54.3}, "Zn": {"Vzz_1e21_V_per_m2": 1.11, "asymmetry": 0.24, "isotope": "67Zn", "quadrupole_coupling_size_MHz": 3.27, "highest_NQR_line_MHz": 0.969}}}, "structure": {"cell": {"a": 3.938, "b": 12.327, "c": 4.197}, "sites": [["Au", "2a", 0, 0, 0], ["Au", "4i", 0, 0.3338, 0], ["Au", "4j", 0, 0.158, 0.5], ["Zn", "2c", 0.5, 0, 0.5]], "relaxed_in": "r²SCAN", "starting_structure": "a calculated one from the Alexandria database"}, "ground_state": {"method": "r²SCAN", "program": "dft", "energy_above_hull_meV_per_atom": 10, "magnetic_order": "none"}, "notes_on_the_results": {"notes": ["By Löwdin's projections in the DFT code, Au1's d orbitals hold 9.77 electrons, and dxy + dx²−y² − (dxz + dyz)/2 − dz² is +0.01, with z along the axis of Vzz; Au2's d orbitals hold 9.77 electrons, and dxy + dx²−y² − (dxz + dyz)/2 − dz² is +0.01, with z along the axis of Vzz; Au3's d orbitals hold 9.79 electrons, and dxy + dx²−y² − (dxz + dyz)/2 − dz² is +0.01, with z along the axis of Vzz. These counts move charge from anions to cations, so they compare only between sites with like neighbours, and to about 0.03 electron. A positive imbalance makes Vzz more positive, but uneven p orbitals, which aren't counted, often outweigh it.", "The gradient at Au1, Au2 and Au3 is less sure than the known error says. Those of linear gold(I) were 11 to 38% too small, and those of square-planar gold(III) up to 1.9 mm/s off, most of all where the measured one is near zero.", "At Zn, a coarser mesh of k-points may change the gradient by up to a quarter, or by 0.04 × 10²¹ V/m² where it is small.", "The remaining notes are on the crystal's structure and ground state.", "Learned potentials relaxed some other structures of this formula and put them higher, and DFT didn't calculate them, so one may still be lower."]}, "run_times": {"this_property": ["r²SCAN single point with electric field gradients (6 atoms, 3,900 k-points): 58 s on 4 vCPUs (Intel Xeon).", "r²SCAN single point with electric field gradients on a coarser k-mesh as a check (6 atoms, 1,920 k-points): 49 s on 4 vCPUs (Intel Xeon).", "r²SCAN single point (6 atoms, 864 k-points): 29 s on 4 vCPUs (AMD EPYC).", "Together these used 9.1 vCPU-minutes."]}}